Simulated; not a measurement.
{"material": "amorphous Sc₂O₃ on SiGe₃", "family": "amorphous insulators on silicon, germanium and other cubic channels", "design": {"channel": "SiGe3", "host": "Sc", "guest": null, "share": 0.5, "nitrogen": 0}, "what": "one periodic stack of amorphous Sc₂O₃ and SiGe₃(001), with two interfaces", "formula": "Sc50Ge64O91Si24", "method": "A stack is periodic, with two abrupt interfaces on SiGe₃(001), and has no native oxide, interlayer, hydrogen or fixed charge. The insulator has just enough extra anions to take the electrons of the faces' cut bonds. The channel is an unstrained, ordered cell of eight atoms, and not a random alloy. The insulator was melted and quenched between the faces by the learned potential PET-MAD, with every mass set to 25 u, under restraints that keep the channel whole, its back bonds free of anions, the anions apart and the film unpolarised. Then r²SCAN relaxed it for up to about eight steps at one k-point, with the channel's inner planes held, and lined up the two sides by the potentials at their atoms. The insulator's edges are medians over 6 cells of the glass alone, which PET-MAD quenched and r²SCAN relaxed. They are from PBE0 with 1/ε∞ of exact exchange, in one snapshot of PET-MAD's zero-point and 300 K vibrations. The channel's edges are HSE06's at r²SCAN's lattice, with the valence edge raised as spin–orbit coupling raises r²SCAN's. The code is our DFT code, but for the channel's lattice and spin–orbit shift and the glass's ε∞, which are VASP's.", "check_against_measurements": {"summary": "This method failed its check, against internal photoemission from one group on 12 channels and photoemission from seven groups on silicon. Between channels, a change in the insulator's conduction edge over the channel's valence edge was 0.68 eV off (root mean square), where 0.5 was allowed and predicting no change gives 0.70. A change of insulator was 0.69 eV off for electrons, against 0.64, and 0.87 for holes, against 0.92. Without silica, both were about twice as far off as predicting no change. Against internal photoemission, the conduction edges of insulators other than silica lay 0.5 eV too low on silicon, on average, and 0.5 eV too high on germanium. Barriers for holes were 0.7 eV too high on average, and Al₂O₃'s and HfO₂'s on silicon 0.9 to 2.3 eV too high. Nine of the alloy channels weren't compared, SiGe among them. The channel's gap, which the barrier for electrons subtracts, is unchecked, as are the density, the permittivity and the bonds.", "properties": {}}, "caveats": ["The potential feels no long-range field, and it sets where the ions near the interface end up, and so the interface's dipole. Melting eight pairs again in r²SCAN moved their mean barriers by up to 0.7 eV, and the standard errors leave that out.", "A stack has a gap if r²SCAN gives it over 0.3 eV at its one k-point. The others are averaged in, and the mean is unsound if they are the majority.", "By our own rule, a cell is partly crystallised if its cations' strongest Bragg peak is over half a perfect crystal's. Glassy ones have 0.15 to 0.4 of it, and some lie between.", "The hybrid's gaps of these glasses can miss those of real films by about 2 eV either way. Silica's is 9.9 eV against a measured 8.9 (Afanas'ev and Stesmans, 2000)."], "this_stack": {"electron_barrier_ev": 2.249, "hole_barrier_ev": 2.711, "r2scan_gap_at_one_k_point_ev": 0.03}, "mean_of_all_stacks": {"electron_barrier_ev": 2.177, "hole_barrier_ev": 2.783, "percent_with_a_gap": 90.0}, "partly_crystallised": false, "strongest_bragg_peak_of_the_cations": 0.202, "mean_atom_of_the_channel_faces": {"bonds_to_insulator_anions": 2.0, "bonds_to_insulator_cations": 0.0, "bonds_along_the_face": 0.0, "share_with_under_four_bonds": 0.062}, "largest_force_left_ev_angstrom": 0.099, "quench_ps": 13.8, "structure_from_learned_potential": {"lattice_angstrom": [[11.229, 0.0, 0.0], [0.0, 11.229, 0.0], [0.0, 0.0, 31.14]], "sites_fractional": [["Ge", 0.0322, 0.0255, 0.4677], ["Ge", 0.2553, 0.2223, 0.4483], ["Ge", 0.9807, 0.4855, 0.454], ["Ge", 0.2676, 0.7789, 0.4492], ["Ge", 0.479, 0.9828, 0.4503], ["Ge", 0.7617, 0.2713, 0.4522], ["Ge", 0.5302, 0.5271, 0.458], ["Ge", 0.7378, 0.7394, 0.4515], ["Ge", 0.3787, 0.1143, 0.3996], ["Ge", 0.3791, 0.6258, 0.4094], ["Ge", 0.8786, 0.1162, 0.4116], ["Ge", 0.8729, 0.6214, 0.4053], ["Si", 0.1317, 0.3742, 0.4104], ["Si", 0.1235, 0.8901, 0.4072], ["Si", 0.6288, 0.3882, 0.4073], ["Si", 0.6255, 0.8775, 0.4068], ["Si", 0.2452, 0.9965, 0.3591], ["Si", 0.251, 0.4994, 0.3644], ["Si", 0.7509, 0.0007, 0.3633], ["Si", 0.7494, 0.5003, 0.3603], ["Ge", 0.001, 0.2503, 0.3645], ["Ge", 0.0042, 0.7547, 0.3633], ["Ge", 0.5059, 0.256, 0.3623], ["Ge", 0.5025, 0.7506, 0.362], ["Ge", 0.1264, 0.1236, 0.3155], ["Ge", 0.3736, 0.3764, 0.3155], ["Ge", 0.1264, 0.6236, 0.3155], ["Ge", 0.3736, 0.8764, 0.3155], ["Ge", 0.6264, 0.1236, 0.3155], ["Ge", 0.8736, 0.3764, 0.3155], ["Ge", 0.6264, 0.6236, 0.3155], ["Ge", 0.8736, 0.8764, 0.3155], ["Ge", 0.0014, 0.9986, 0.2694], ["Ge", 0.2486, 0.2514, 0.2694], ["Ge", 0.0014, 0.4986, 0.2694], ["Ge", 0.2486, 0.7514, 0.2694], ["Ge", 0.5014, 0.9986, 0.2694], ["Ge", 0.7486, 0.2514, 0.2694], ["Ge", 0.5014, 0.4986, 0.2694], ["Ge", 0.7486, 0.7514, 0.2694], ["Ge", 0.3736, 0.1236, 0.2244], ["Ge", 0.3736, 0.6236, 0.2244], ["Ge", 0.8736, 0.1236, 0.2244], ["Ge", 0.8736, 0.6236, 0.2244], ["Si", 0.1264, 0.3764, 0.2244], ["Si", 0.1264, 0.8764, 0.2244], ["Si", 0.6264, 0.3764, 0.2244], ["Si", 0.6264, 0.8764, 0.2244], ["Si", 0.2486, 0.9986, 0.1803], ["Si", 0.2486, 0.4986, 0.1803], ["Si", 0.7486, 0.9986, 0.1803], ["Si", 0.7486, 0.4986, 0.1803], ["Ge", 0.0014, 0.2514, 0.1803], ["Ge", 0.0014, 0.7514, 0.1803], ["Ge", 0.5014, 0.2514, 0.1803], ["Ge", 0.5014, 0.7514, 0.1803], ["Ge", 0.1264, 0.1236, 0.1352], ["Ge", 0.3736, 0.3764, 0.1352], ["Ge", 0.1264, 0.6236, 0.1352], ["Ge", 0.3736, 0.8764, 0.1352], ["Ge", 0.6264, 0.1236, 0.1352], ["Ge", 0.8736, 0.3764, 0.1352], ["Ge", 0.6264, 0.6236, 0.1352], ["Ge", 0.8736, 0.8764, 0.1352], ["Ge", 0.01, 0.0012, 0.086], ["Ge", 0.2505, 0.245, 0.0871], ["Ge", 0.0004, 0.5053, 0.09], ["Ge", 0.2474, 0.7572, 0.0829], ["Ge", 0.5031, 0.9943, 0.0868], ["Ge", 0.7483, 0.25, 0.0904], ["Ge", 0.4932, 0.5037, 0.0895], ["Ge", 0.7499, 0.7523, 0.0907], ["Ge", 0.3796, 0.1152, 0.0393], ["Ge", 0.3741, 0.6224, 0.0381], ["Ge", 0.8777, 0.1322, 0.0446], ["Ge", 0.8855, 0.6428, 0.0456], ["Si", 0.1212, 0.3792, 0.0467], ["Si", 0.1321, 0.8895, 0.0334], ["Si", 0.6249, 0.38, 0.0498], ["Si", 0.6337, 0.8701, 0.0432], ["Si", 0.2514, 0.0297, 0.9839], ["Si", 0.2683, 0.4612, 0.0012], ["Si", 0.7713, 0.9885, 0.0041], ["Si", 0.7477, 0.5121, 0.0131], ["Ge", 0.9522, 0.3087, 0.0013], ["Ge", 0.9832, 0.776, 0.9873], ["Ge", 0.5002, 0.2657, 0.9997], ["Ge", 0.5437, 0.7126, 0.9956], ["Sc", 0.7552, 0.0529, 0.756], ["O", 0.2612, 0.4926, 0.5579], ["O", 0.5709, 0.5034, 0.7171], ["O", 0.5889, 0.329, 0.7798], ["O", 0.3764, 0.8785, 0.4747], ["Sc", 0.6995, 0.9381, 0.8518], ["O", 0.3521, 0.1069, 0.7539], ["O", 0.9966, 0.5712, 0.5015], ["O", 0.6034, 0.1366, 0.7276], ["O", 0.1923, 0.963, 0.5786], ["O", 0.4406, 0.3205, 0.6952], ["Sc", 0.8551, 0.1514, 0.6489], ["Sc", 0.5472, 0.5098, 0.7831], ["O", 0.6544, 0.593, 0.9847], ["O", 0.0425, 0.0856, 0.634], ["O", 0.5328, 0.0692, 0.4917], ["O", 0.2717, 0.3241, 0.7925], ["O", 0.8336, 0.4154, 0.9892], ["Sc", 0.9567, 0.7265, 0.6248], ["O", 0.3409, 0.2678, 0.4931], ["Sc", 0.4337, 0.1107, 0.8949], ["O", 0.2509, 0.4512, 0.7164], ["O", 0.4015, 0.5361, 0.9027], ["O", 0.5816, 0.0175, 0.8941], ["O", 0.3173, 0.2721, 0.8936], ["O", 0.0529, 0.9064, 0.5077], ["O", 0.4048, 0.7701, 0.8534], ["Sc", 0.6968, 0.3325, 0.8371], ["O", 0.1646, 0.1141, 0.4745], ["O", 0.6364, 0.6388, 0.4802], ["Sc", 0.4426, 0.4972, 0.5667], ["Sc", 0.7011, 0.6833, 0.5527], ["O", 0.099, 0.103, 0.8088], ["O", 0.1676, 0.6631, 0.7504], ["Sc", 0.1662, 0.2829, 0.9322], ["O", 0.7071, 0.0821, 0.9734], ["O", 0.2092, 0.7194, 0.4961], ["O", 0.5324, 0.2503, 0.9428], ["O", 0.8876, 0.0821, 0.7087], ["O", 0.2002, 0.4634, 0.9547], ["O", 0.9944, 0.3109, 0.947], ["Sc", 0.0149, 0.0166, 0.565], ["O", 0.3692, 0.4806, 0.633], ["O", 0.4018, 0.1115, 0.65], ["O", 0.5952, 0.4909, 0.8525], ["Sc", 0.9104, 0.8222, 0.7662], ["Sc", 0.7365, 0.6026, 0.7146], ["O", 0.6762, 0.7532, 0.8635], ["Sc", 0.2281, 0.7723, 0.7038], ["O", 0.6218, 0.0317, 0.8041], ["O", 0.0675, 0.9028, 0.7457], ["O", 0.5787, 0.6, 0.5884], ["Sc", 0.6193, 0.3197, 0.712], ["O", 0.8629, 0.131, 0.5822], ["Sc", 0.0266, 0.5779, 0.7087], ["O", 0.8589, 0.9718, 0.804], ["O", 0.7532, 0.8798, 0.738], ["Sc", 0.0198, 0.9757, 0.6885], ["O", 0.9103, 0.8487, 0.6685], ["O", 0.1827, 0.8451, 0.8281], ["Sc", 0.2259, 0.5724, 0.9014], ["O", 0.5405, 0.2358, 0.8573], ["Sc", 0.2177, 0.2127, 0.8368], ["O", 0.7795, 0.3008, 0.8923], ["Sc", 0.5139, 0.7398, 0.6265], ["Sc", 0.8869, 0.3771, 0.7681], ["O", 0.6928, 0.2606, 0.6538], ["Sc", 0.3704, 0.2956, 0.6331], ["O", 0.207, 0.2382, 0.6732], ["O", 0.3299, 0.8603, 0.7528], ["O", 0.389, 0.576, 0.7744], ["O", 0.5353, 0.9224, 0.669], ["O", 0.91, 0.88, 0.5769], ["Sc", 0.0027, 0.5008, 0.564], ["O", 0.3189, 0.9865, 0.9398], ["Sc", 0.0672, 0.7011, 0.8538], ["Sc", 0.7709, 0.6292, 0.8308], ["O", 0.8414, 0.4524, 0.8274], ["O", 0.952, 0.1068, 0.5096], ["O", 0.3667, 0.6925, 0.6746], ["Sc", 0.6977, 0.1473, 0.915], ["Sc", 0.2015, 0.974, 0.7826], ["O", 0.7377, 0.0123, 0.6386], ["Sc", 0.9706, 0.7527, 0.5261], ["O", 0.1841, 0.7435, 0.9059], ["O", 0.6527, 0.7043, 0.6704], ["Sc", 0.2388, 0.8064, 0.5507], ["O", 0.598, 0.0994, 0.5775], ["Sc", 0.2355, 0.327, 0.541], ["O", 0.355, 0.7202, 0.5875], ["Sc", 0.2291, 0.5988, 0.6158], ["Sc", 0.7402, 0.9807, 0.5752], ["Sc", 0.229, 0.0658, 0.6284], ["O", 0.855, 0.4011, 0.5803], ["O", 0.9141, 0.735, 0.8252], ["O", 0.3748, 0.3663, 0.9922], ["O", 0.507, 0.7491, 0.9433], ["Sc", 0.883, 0.2618, 0.5375], ["O", 0.0553, 0.3306, 0.5471], ["Sc", 0.5232, 0.6748, 0.8865], ["Sc", 0.54, 0.2086, 0.5297], ["O", 0.04, 0.4439, 0.7562], ["Sc", 0.0897, 0.2987, 0.6297], ["O", 0.8286, 0.2214, 0.7974], ["O", 0.867, 0.8937, 0.9862], ["O", 0.8985, 0.6572, 0.741], ["O", 0.0975, 0.7025, 0.5761], ["Sc", 0.2859, 0.875, 0.882], ["O", 0.7094, 0.2495, 0.5064], ["O", 0.6793, 0.6258, 0.7784], ["O", 0.8826, 0.3669, 0.474], ["O", 0.2281, 0.9508, 0.68], ["O", 0.321, 0.0525, 0.8499], ["Sc", 0.207, 0.4928, 0.7769], ["O", 0.8169, 0.0523, 0.8811], ["O", 0.4552, 0.3159, 0.5759], ["Sc", 0.5812, 0.1012, 0.641], ["O", 0.0302, 0.5478, 0.8889], ["O", 0.7819, 0.4174, 0.7192], ["O", 0.9374, 0.3065, 0.661], ["Sc", 0.2907, 0.2756, 0.7268], ["Sc", 0.3103, 0.7245, 0.7979], ["O", 0.648, 0.8254, 0.5857], ["O", 0.1097, 0.6907, 0.6637], ["O", 0.2069, 0.5952, 0.8345], ["Sc", 0.8173, 0.4183, 0.6423], ["Sc", 0.9416, 0.393, 0.8875], ["O", 0.8692, 0.6463, 0.5719], ["O", 0.0919, 0.4752, 0.6216], ["Sc", 0.7187, 0.8658, 0.6765], ["O", 0.0755, 0.2752, 0.8721], ["O", 0.2341, 0.2281, 0.594], ["Sc", 0.399, 0.9881, 0.7041], ["Sc", 0.9287, 0.109, 0.8335], ["O", 0.499, 0.4625, 0.5068], ["O", 0.1731, 0.1466, 0.9726], ["Sc", 0.5127, 0.1561, 0.7863], ["Sc", 0.4016, 0.5235, 0.6957], ["O", 0.8813, 0.5786, 0.6621], ["Sc", 0.4721, 0.3767, 0.8941], ["O", 0.8009, 0.7862, 0.5013]]}, "structure_after_r2scan": {"lattice_angstrom": [[11.229, 0.0, 0.0], [0.0, 11.229, 0.0], [0.0, 0.0, 31.14]], "sites_fractional": [["Ge", 0.0239, 0.0237, 0.466], ["Ge", 0.2489, 0.2212, 0.4481], ["Ge", 0.9745, 0.4856, 0.4533], ["Ge", 0.2677, 0.7787, 0.4485], ["Ge", 0.4776, 0.9858, 0.4467], ["Ge", 0.7579, 0.2702, 0.45], ["Ge", 0.5258, 0.5142, 0.4576], ["Ge", 0.7275, 0.733, 0.4501], ["Ge", 0.3743, 0.1184, 0.3985], ["Ge", 0.3756, 0.6208, 0.4095], ["Ge", 0.8744, 0.1156, 0.4103], ["Ge", 0.8696, 0.6211, 0.4048], ["Si", 0.1271, 0.3745, 0.4113], ["Si", 0.1221, 0.8865, 0.4059], ["Si", 0.6258, 0.3845, 0.4051], ["Si", 0.6233, 0.8756, 0.406], ["Si", 0.2438, 0.996, 0.3586], ["Si", 0.2482, 0.4967, 0.3641], ["Si", 0.7497, 0.9977, 0.3625], ["Si", 0.7484, 0.4997, 0.3597], ["Ge", 0.0004, 0.2498, 0.3644], ["Ge", 0.0026, 0.7534, 0.3624], ["Ge", 0.5039, 0.2545, 0.3606], ["Ge", 0.5, 0.7473, 0.362], ["Ge", 0.1264, 0.1236, 0.3155], ["Ge", 0.3736, 0.3764, 0.3155], ["Ge", 0.1264, 0.6236, 0.3155], ["Ge", 0.3736, 0.8764, 0.3155], ["Ge", 0.6264, 0.1236, 0.3155], ["Ge", 0.8736, 0.3764, 0.3155], ["Ge", 0.6264, 0.6236, 0.3155], ["Ge", 0.8736, 0.8764, 0.3155], ["Ge", 0.0014, 0.9986, 0.2694], ["Ge", 0.2486, 0.2514, 0.2694], ["Ge", 0.0014, 0.4986, 0.2694], ["Ge", 0.2486, 0.7514, 0.2694], ["Ge", 0.5014, 0.9986, 0.2694], ["Ge", 0.7486, 0.2514, 0.2694], ["Ge", 0.5014, 0.4986, 0.2694], ["Ge", 0.7486, 0.7514, 0.2694], ["Ge", 0.3736, 0.1236, 0.2244], ["Ge", 0.3736, 0.6236, 0.2244], ["Ge", 0.8736, 0.1236, 0.2244], ["Ge", 0.8736, 0.6236, 0.2244], ["Si", 0.1264, 0.3764, 0.2244], ["Si", 0.1264, 0.8764, 0.2244], ["Si", 0.6264, 0.3764, 0.2244], ["Si", 0.6264, 0.8764, 0.2244], ["Si", 0.2486, 0.9986, 0.1803], ["Si", 0.2486, 0.4986, 0.1803], ["Si", 0.7486, 0.9986, 0.1803], ["Si", 0.7486, 0.4986, 0.1803], ["Ge", 0.0014, 0.2514, 0.1803], ["Ge", 0.0014, 0.7514, 0.1803], ["Ge", 0.5014, 0.2514, 0.1803], ["Ge", 0.5014, 0.7514, 0.1803], ["Ge", 0.1264, 0.1236, 0.1352], ["Ge", 0.3736, 0.3764, 0.1352], ["Ge", 0.1264, 0.6236, 0.1352], ["Ge", 0.3736, 0.8764, 0.1352], ["Ge", 0.6264, 0.1236, 0.1352], ["Ge", 0.8736, 0.3764, 0.1352], ["Ge", 0.6264, 0.6236, 0.1352], ["Ge", 0.8736, 0.8764, 0.1352], ["Ge", 0.0083, 0.0033, 0.0864], ["Ge", 0.2497, 0.2438, 0.0869], ["Ge", 0.002, 0.5034, 0.0901], ["Ge", 0.2492, 0.7547, 0.0835], ["Ge", 0.5027, 0.9935, 0.0867], ["Ge", 0.747, 0.25, 0.0905], ["Ge", 0.4925, 0.5018, 0.089], ["Ge", 0.7474, 0.7537, 0.091], ["Ge", 0.3778, 0.1138, 0.0384], ["Ge", 0.3719, 0.6186, 0.0367], ["Ge", 0.8736, 0.1302, 0.0443], ["Ge", 0.8774, 0.6344, 0.0468], ["Si", 0.1193, 0.3756, 0.0454], ["Si", 0.1358, 0.8915, 0.0352], ["Si", 0.6224, 0.3773, 0.0484], ["Si", 0.6302, 0.8669, 0.0421], ["Si", 0.2486, 0.0268, 0.9839], ["Si", 0.265, 0.4579, 0.9996], ["Si", 0.7696, 0.984, 0.0044], ["Si", 0.7427, 0.5082, 0.0108], ["Ge", 0.9475, 0.3061, 0.0008], ["Ge", 0.9791, 0.7783, 0.9976], ["Ge", 0.4942, 0.2652, 0.9992], ["Ge", 0.5407, 0.7086, 0.9944], ["Sc", 0.7454, 0.0505, 0.7561], ["O", 0.2639, 0.4929, 0.5559], ["O", 0.5605, 0.4991, 0.7165], ["O", 0.5794, 0.3257, 0.7794], ["O", 0.3782, 0.8789, 0.4698], ["Sc", 0.6896, 0.9324, 0.8517], ["O", 0.3426, 0.1011, 0.7532], ["O", 0.9843, 0.5734, 0.5004], ["O", 0.594, 0.1328, 0.7282], ["O", 0.1775, 0.9634, 0.5764], ["O", 0.4296, 0.3153, 0.6952], ["Sc", 0.8432, 0.1459, 0.647], ["Sc", 0.5371, 0.5055, 0.7827], ["O", 0.6532, 0.5917, 0.9818], ["O", 0.0304, 0.0834, 0.6329], ["O", 0.527, 0.0746, 0.4882], ["O", 0.2578, 0.318, 0.7924], ["O", 0.8325, 0.4156, 0.9862], ["Sc", 0.9439, 0.718, 0.625], ["O", 0.3265, 0.2631, 0.495], ["Sc", 0.4236, 0.1031, 0.8958], ["O", 0.2372, 0.4435, 0.7154], ["O", 0.3893, 0.5283, 0.8989], ["O", 0.5732, 0.0142, 0.8931], ["O", 0.3077, 0.2634, 0.8939], ["O", 0.0387, 0.9012, 0.5043], ["O", 0.392, 0.7626, 0.8522], ["Sc", 0.686, 0.3296, 0.837], ["O", 0.1626, 0.1012, 0.4682], ["O", 0.626, 0.6309, 0.4781], ["Sc", 0.4403, 0.4837, 0.5667], ["Sc", 0.6861, 0.6813, 0.5515], ["O", 0.0885, 0.097, 0.8094], ["O", 0.1557, 0.6574, 0.749], ["Sc", 0.1586, 0.2797, 0.933], ["O", 0.7041, 0.0729, 0.9724], ["O", 0.2135, 0.7195, 0.4956], ["O", 0.5264, 0.2421, 0.9423], ["O", 0.8744, 0.0764, 0.7067], ["O", 0.1923, 0.4619, 0.9537], ["O", 0.9856, 0.2996, 0.9459], ["Sc", 0.0023, 0.0159, 0.5635], ["O", 0.3611, 0.4752, 0.6324], ["O", 0.3907, 0.1063, 0.6476], ["O", 0.5902, 0.4902, 0.8512], ["Sc", 0.899, 0.8188, 0.7663], ["Sc", 0.7254, 0.5985, 0.7138], ["O", 0.6624, 0.7486, 0.8618], ["Sc", 0.2158, 0.768, 0.7024], ["O", 0.6131, 0.0275, 0.8041], ["O", 0.0572, 0.8986, 0.7442], ["O", 0.5637, 0.5998, 0.5867], ["Sc", 0.608, 0.3142, 0.712], ["O", 0.8523, 0.1266, 0.58], ["Sc", 0.0166, 0.5748, 0.7088], ["O", 0.8494, 0.9676, 0.8035], ["O", 0.7432, 0.8766, 0.7375], ["Sc", 0.0076, 0.9713, 0.6874], ["O", 0.8986, 0.8463, 0.6656], ["O", 0.1712, 0.8387, 0.8268], ["Sc", 0.2141, 0.5689, 0.9], ["O", 0.5265, 0.2335, 0.8562], ["Sc", 0.2074, 0.2061, 0.8376], ["O", 0.7713, 0.2931, 0.891], ["Sc", 0.501, 0.7407, 0.6264], ["Sc", 0.8738, 0.3727, 0.7678], ["O", 0.6798, 0.2555, 0.6525], ["Sc", 0.3596, 0.2911, 0.6334], ["O", 0.1976, 0.2264, 0.6746], ["O", 0.3174, 0.8551, 0.7512], ["O", 0.3766, 0.5689, 0.7725], ["O", 0.522, 0.9158, 0.6668], ["O", 0.8961, 0.8787, 0.5738], ["Sc", 0.986, 0.5001, 0.5633], ["O", 0.3119, 0.9819, 0.9389], ["Sc", 0.0549, 0.6965, 0.8528], ["Sc", 0.7577, 0.6213, 0.8314], ["O", 0.8319, 0.4458, 0.827], ["O", 0.9517, 0.1102, 0.5078], ["O", 0.3542, 0.6851, 0.6742], ["Sc", 0.6915, 0.1405, 0.9152], ["Sc", 0.1903, 0.9687, 0.7824], ["O", 0.7237, 0.0086, 0.6366], ["Sc", 0.9525, 0.7529, 0.526], ["O", 0.1709, 0.7398, 0.9046], ["O", 0.6448, 0.7013, 0.6688], ["Sc", 0.2218, 0.8025, 0.5515], ["O", 0.5902, 0.0965, 0.574], ["Sc", 0.2183, 0.3301, 0.5407], ["O", 0.3391, 0.726, 0.5896], ["Sc", 0.2233, 0.5941, 0.6152], ["Sc", 0.7282, 0.9758, 0.5734], ["Sc", 0.2173, 0.0623, 0.627], ["O", 0.8416, 0.3966, 0.5795], ["O", 0.9015, 0.7274, 0.8241], ["O", 0.3719, 0.366, 0.9866], ["O", 0.4971, 0.7417, 0.9422], ["Sc", 0.8727, 0.2605, 0.5362], ["O", 0.0412, 0.3388, 0.5399], ["Sc", 0.5119, 0.6672, 0.8854], ["Sc", 0.532, 0.2112, 0.5273], ["O", 0.0268, 0.4398, 0.7551], ["Sc", 0.0816, 0.2953, 0.6336], ["O", 0.8173, 0.2152, 0.7958], ["O", 0.8679, 0.8911, 0.9847], ["O", 0.8874, 0.6575, 0.7382], ["O", 0.0828, 0.697, 0.5746], ["Sc", 0.2756, 0.8693, 0.8811], ["O", 0.7053, 0.244, 0.5033], ["O", 0.6726, 0.6178, 0.7775], ["O", 0.8744, 0.3675, 0.4712], ["O", 0.2174, 0.9458, 0.6778], ["O", 0.3116, 0.0453, 0.8496], ["Sc", 0.1942, 0.486, 0.7765], ["O", 0.8085, 0.0454, 0.8806], ["O", 0.4538, 0.3063, 0.5783], ["Sc", 0.5693, 0.1, 0.6371], ["O", 0.0211, 0.5428, 0.8877], ["O", 0.7712, 0.4128, 0.7176], ["O", 0.9235, 0.3018, 0.6595], ["Sc", 0.2809, 0.2687, 0.7277], ["Sc", 0.2981, 0.7184, 0.7966], ["O", 0.6329, 0.8239, 0.5835], ["O", 0.0993, 0.6832, 0.6621], ["O", 0.194, 0.5912, 0.8328], ["Sc", 0.8019, 0.4124, 0.6418], ["Sc", 0.9325, 0.3872, 0.8881], ["O", 0.8533, 0.6442, 0.571], ["O", 0.087, 0.4675, 0.6177], ["Sc", 0.7075, 0.8642, 0.6762], ["O", 0.0677, 0.2744, 0.8716], ["O", 0.2189, 0.2307, 0.5941], ["Sc", 0.3873, 0.983, 0.7029], ["Sc", 0.9172, 0.1048, 0.8334], ["O", 0.5043, 0.4395, 0.506], ["O", 0.1677, 0.1412, 0.9716], ["Sc", 0.5032, 0.1509, 0.7869], ["Sc", 0.3899, 0.5182, 0.6965], ["O", 0.8731, 0.571, 0.6601], ["Sc", 0.4593, 0.3673, 0.8952], ["O", 0.7843, 0.7837, 0.5001]]}, "definitions": "The barrier for holes is the channel's valence edge less the insulator's, and that for electrons is the insulator's conduction edge less the channel's. By our own rule, the glass's valence edge passes over one filled level for every 20 anions, which in oxides usually puts it 0.2 to 0.7 eV under the highest, and with nitrogen can put it further. Its conduction edge passes over up to as many empty levels that are spread over fewer than ten atoms.", "run_times": ["r²SCAN and HSE06 on the channel's crystal in our DFT code (8 atoms): 227 s on 16 vCPUs (AMD EPYC).", "melt, quench and vibrations of the glass with PET-MAD, 6 runs (105 atoms): 959 to 2,937 s each on 4 vCPUs (AMD EPYC, Intel Xeon).", "r²SCAN relaxation of the glass in our DFT code, 6 runs (105 atoms): 75 to 466 s each on 16 vCPUs (AMD EPYC, Intel Xeon).", "levels of the glass in our DFT code, once with HSE06 and twice with dielectric-dependent PBE0, 6 runs (105 atoms): 253 to 497 s each on 16 vCPUs (AMD EPYC).", "melt and quench of the insulator on the channel with PET-MAD, 10 runs (229 atoms): 1,100 to 5,242 s each on 16 vCPUs (AMD EPYC).", "r²SCAN relaxation of the stack in our DFT code, 10 runs (229 atoms): 213 to 710 s each on 16 vCPUs (AMD EPYC, Intel Xeon)."]}